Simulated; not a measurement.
{"formula": "CeNCl", "space_group": "R-3m", "property": "orbital make-up of the electronic states", "method": {"name": "r²SCAN+rVV10, with Löwdin's projections of the states", "program": "our DFT code", "known_error": "In our tests on 61 crystals, our DFT code and VASP agreed within 0.05 eV on a centre and 1 point on a share nine times in ten, but another choice of orbitals often changes a share by 10 to 60% of itself, and typically moves a centre by 0.1 eV, or by 0.3 for an early metal's d and 0.7 for a metal's p."}, "notes": ["Our DFT code projects the states on free atoms' orbitals, made orthogonal by Löwdin's method, and our own script averages over energy, so counts and shares are approximate.", "A shell's centre is the mean energy of the middle 80% of its filled states, over all its element's atoms, and its marks are the means around their 10% and 90% points. Its count includes its share of the bonds, so a formally empty shell has one too.", "What a shell has below the lowest energy that is counted, as in the 2s bands of N, O and F, is left out, so its count can be short.", "Energies are from the valence-band top, and states are counted down to −12 eV. A shell may have gaps between its marks, so its centre is a mean and needn't be a level. Weight in a distant band can pull a mark far out, and the centre too.", "The shares of the highest filled and the lowest empty state are means over any states that are degenerate with them. Those within 0.3 eV can differ, since a flatter band nearby can outweigh that state.", "The rest of the states lies in shells that aren't named, such as most elements' outer s, or in no orbital, as between the atoms. Most metals' empty p shells aren't projected on, so their neighbours' counts and shares take in part of that weight.", "The d shell of Ce is wide enough to take in part of the neighbours' states, so its weight in the filled states can be too high.", "These states are calculated without spin–orbit coupling, which would split Ce 4f.", "The remaining notes are on the crystal's structure and ground state.", "The gap in r²SCAN+rVV10 is typically 20 to 30% too narrow, by our tests."], "caution": "The crystal's structure or ground state is in some doubt; see the notes after the results.", "structure": {"cell": {"a": 3.891, "c": 28.073}, "sites": [["Ce", "6c", 0, 0, 0.2175], ["N", "6c", 0, 0, 0.1363], ["Cl", "6c", 0, 0, 0.385]], "relaxed_in": "r²SCAN+rVV10", "starting_structure": "a calculated one from the Alexandria database"}, "values": {"filled_shells": {"Ce 5d": {"electrons_per_atom": 1.8, "centre_eV": -2.88, "lower_mark_eV": -8.5, "upper_mark_eV": -1.3}, "Ce 4f": {"electrons_per_atom": 0.9, "centre_eV": -1.23, "lower_mark_eV": -2.5, "upper_mark_eV": -0.4}, "N 2p": {"electrons_per_atom": 3.7, "centre_eV": -1.61, "lower_mark_eV": -3.1, "upper_mark_eV": -0.6}, "Cl 3p": {"electrons_per_atom": 5.3, "centre_eV": -2.96, "lower_mark_eV": -3.8, "upper_mark_eV": -1.7}}, "shares_within_0.3_eV_of_the_valence_band_top_percent": {"N 2p": 60, "Ce 4f": 32, "Ce 5d": 3, "Cl 3p": 1, "the rest": 4}, "shares_within_0.3_eV_of_the_conduction_band_bottom_percent": {"Ce 4f": 98, "Ce 5d": 1, "Cl 3p": 1}, "shares_of_the_highest_filled_state_percent": {"N 2p": 60, "Ce 4f": 34, "Ce 5d": 3, "the rest": 4}, "shares_of_the_lowest_empty_state_percent": {"Ce 4f": 94, "Ce 5d": 2, "Cl 3p": 1, "the rest": 4}}, "ground_state": {"method": "r²SCAN+rVV10", "program": "our DFT code", "energy_above_hull_meV_per_atom": 61, "magnetic_order": "none"}, "notes_on_the_results": {"notes": ["The remaining notes are on the crystal's structure and ground state.", "The crystal lies 61 meV per atom above another structure of this formula, one built by analogy with a form of UNCl, in space group P4/nmm."]}, "run_times": {"this_property": ["Our DFT code, r²SCAN+rVV10 single point with density of states (6 atoms, 8×8×8 k-mesh, 17×17×17 k-mesh for the density of states): 26 s on 16 vCPUs (Intel Xeon)."]}}